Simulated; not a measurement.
{"material": "amorphous SiO₂/largely crystalline HfO₂ with an oxide layer of 50% Sm and 50% Ti", "family": "dipole layers between amorphous silica and largely crystalline hafnia", "design": {"dopant": "Ti", "codopant": "Sm", "share": 50}, "added_cations_1e14_per_cm2": {"Sm": 3.63, "Ti": 3.63}, "method": "Learned potentials made this structure. NEP89 quenched the two films, and PET-MAD relaxed them, and then, with every mass set to 25 u, melted the middle of the stack at 5000 K, held it at 3200 K for 4.5 ps, cooled it to 1400 K in 9 ps and then to 100 K, and relaxed it. r²SCAN in our DFT code at 500 eV (PAW, Γ point, dipole correction) then relaxed it for up to 12 steps, towards 0.12 eV/Å. Atoms tagged 0 stayed where the potentials put them, and those tagged 2 moved as one body. The undoped stacks' and crystalline oxides' values were calculated beforehand in our DFT code, with the same PAW files. A threshold shift is the vacuum step of a blank, which is the same stack with a layer of HfO₂, less this stack's. The learned potential is poor for open 4f shells, so it melted Y in place of Sm, and only the DFT relaxation tells the two apart. There Sm is trivalent, with its 4f electrons held in the core, so their levels are left out of the gap.", "check_against_measurements": "This method missed its check: for six elements, differences between mean shifts were 0.32 V off, where 0.25 was allowed and predicting no change gives 0.44. That supports a large change's direction, and not its size. The other quantities are unchecked. No measured shift was compared for Sm. Measured with Ti alone, in other stacks: about +0.25 V for 1 nm of its oxide (Maeng et al., Applied Physics Letters 96, 082905, 2010).", "limits": "There is no silicon channel, gate metal or fixed charge, and the layer was put at the interface by hand. The potentials have no explicit long-range electrostatics. PET-MAD's energies favour large dipoles more than r²SCAN's do, so it probably exaggerates differences between layers. The slab's free faces can set its gap. The melt's height is fixed by an assumed volume for each oxide, which the added thickness mostly repeats.", "note": "This is one small glass. Its step scatters from glass to glass by 0.6 to 1.2 V, depending on the layer, so only the mean of many is a prediction. A state's shares are as our DFT code divides it among the atoms, and another division would give other shares.", "caution": "Some of these results are doubtful; see the notes after them.", "zero_of_the_shifts": "The blank only adds HfO₂ to HfO₂, which should shift nothing, yet its vacuum step lies 0.26 ± 0.05 V from that of the stack with no layer, for an unknown cause. So the zero of these shifts is unsure by about that much, and those from the blank were mostly more negative than the measured ones. This layer's mean shift is negative from the blank and positive from the stack with no layer, so the calculation doesn't show which way it moves a threshold.", "threshold_shift_of_all_cells_V": {"mean": -0.202, "standard_error": 0.065, "cells": 126, "mean_from_the_stack_with_no_layer": 0.062}, "r2SCAN": {"vacuum_step_hafnia_less_silica_eV": -1.723, "slab_gap_eV": 3.362, "highest_filled_state_shares": {"Si": 0.01, "O": 0.95, "Hf": 0.02, "Sm": 0.01, "Ti": 0.01}, "lowest_empty_state_shares": {"Si": 0.0, "O": 0.24, "Hf": 0.05, "Sm": 0.0, "Ti": 0.71}, "threshold_shift_V": -0.142, "largest_force_left_eV_per_angstrom": 0.298, "dopants": {"Sm": {"effective_coordination_number": 5.93, "oxygen_bond_angstrom": 2.373, "share_of_its_oxygens_on_Si": 0.44, "share_of_its_oxygens_on_Hf": 0.5}, "Ti": {"effective_coordination_number": 4.32, "oxygen_bond_angstrom": 1.884, "share_of_its_oxygens_on_Si": 0.11, "share_of_its_oxygens_on_Hf": 0.83}}, "Si_O_Si_bridges": 45, "oxygens_on_one_Si": 8, "O_O_bonds": 0}, "structure_from_the_learned_potentials": {"cell_angstrom": [10.5, 10.5, 29.0], "elements": "Si O O O O Si O Si O O O O O O O O Si O O O O Si Si O Si Si Si Si O O O O O O O O O Si O O O Si Si O O O Si O Si Si Si Si O O Si O O O O O O O Si Si O O Si Si O Si O O O O O O O Hf O O O O O O Hf Hf Hf Hf Hf Hf Hf O O Hf Hf Hf Hf Hf Hf Hf Hf Hf Hf O O O O O Hf O O O Hf O O Hf O O O O O O O O O O O O O Hf O O Hf O O O O O Hf O O O O O O O Sm Sm O O Ti O O O O Sm Sm O O Ti O O O Ti O Ti", "tags": "0000011001100101111111111000100010000001101111100111010010010100111111102211121211121211122221211111122122122111212211122212221222112222111221121111111111111111111111", "positions_angstrom": [[9.438, 1.567, 7.373], [3.667, 6.087, 7.532], [10.252, 8.343, 5.753], [7.912, 2.169, 7.526], [0.241, 3.894, 8.654], [1.361, 10.262, 12.672], [4.724, 4.74, 13.812], [0.986, 3.529, 7.281], [6.335, 0.138, 7.288], [5.529, 5.96, 11.94], [4.782, 0.74, 11.375], [3.45, 8.221, 9.056], [4.907, 9.695, 5.396], [1.668, 2.506, 10.356], [9.073, 8.654, 8.252], [0.81, 3.676, 12.51], [8.588, 8.326, 12.3], [7.306, 1.234, 11.362], [1.127, 5.24, 10.5], [1.658, 0.79, 13.891], [2.72, 9.798, 11.915], [5.948, 7.303, 10.938], [9.709, 3.616, 12.273], [0.308, 3.502, 17.998], [10.219, 4.971, 9.7], [6.342, 1.71, 7.643], [2.511, 9.424, 8.466], [1.383, 8.343, 5.956], [0.425, 0.474, 11.455], [2.467, 2.821, 7.403], [5.47, 8.047, 7.336], [5.261, 2.635, 6.827], [8.923, 4.682, 13.191], [9.355, 0.16, 6.592], [1.267, 4.969, 6.607], [10.402, 2.577, 6.517], [9.43, 6.233, 8.993], [3.481, 10.419, 5.808], [10.253, 1.352, 8.767], [1.845, 10.46, 9.453], [5.161, 6.549, 9.646], [2.72, 5.62, 6.286], [4.781, 4.511, 12.173], [9.31, 4.085, 10.758], [5.92, 1.91, 9.233], [4.993, 8.564, 11.478], [1.784, 3.902, 11.213], [7.583, 8.795, 6.007], [6.082, 9.27, 6.472], [5.873, 1.804, 10.848], [4.302, 9.884, 12.162], [8.766, 7.662, 9.487], [2.229, 6.995, 5.522], [8.542, 9.882, 12.756], [9.071, 9.065, 6.663], [2.196, 9.582, 5.237], [9.209, 2.159, 12.789], [1.453, 8.596, 7.562], [3.56, 4.339, 5.62], [7.207, 7.667, 9.868], [3.37, 10.364, 7.448], [9.428, 8.109, 10.929], [4.518, 7.212, 8.345], [3.714, 2.834, 6.306], [7.335, 1.163, 14.155], [9.206, 7.413, 13.528], [8.082, 0.954, 12.743], [8.985, 5.928, 14.229], [3.28, 4.304, 11.62], [0.859, 1.104, 10.001], [5.649, 3.268, 11.588], [3.457, 1.497, 5.376], [0.328, 9.794, 21.736], [3.832, 2.02, 21.944], [1.786, 7.667, 16.278], [9.94, 10.049, 15.45], [5.83, 3.379, 16.282], [7.331, 0.548, 23.325], [5.535, 3.453, 19.998], [7.327, 9.794, 21.738], [4.181, 0.975, 18.803], [8.987, 5.886, 19.643], [2.059, 3.338, 20.06], [5.579, 6.954, 23.756], [7.105, 5.013, 19.487], [3.83, 0.546, 23.324], [9.005, 2.091, 18.552], [7.444, 9.953, 19.715], [0.186, 8.223, 15.134], [2.079, 8.385, 22.221], [9.08, 3.138, 22.24], [9.078, 4.512, 23.71], [2.081, 1.698, 23.76], [8.98, 7.469, 18.144], [5.58, 8.384, 22.22], [0.32, 9.984, 19.633], [2.248, 1.887, 18.462], [4.062, 4.05, 15.649], [3.754, 9.65, 19.607], [3.762, 4.625, 19.627], [5.624, 2.248, 17.984], [7.329, 5.804, 23.335], [3.829, 5.805, 23.334], [5.39, 0.754, 16.404], [9.079, 6.953, 23.756], [5.578, 9.759, 23.687], [7.134, 6.573, 18.011], [2.077, 4.512, 23.709], [5.58, 3.136, 22.241], [5.18, 5.925, 19.179], [7.824, 9.227, 17.946], [7.019, 1.225, 18.951], [0.329, 5.804, 23.334], [0.141, 6.066, 17.751], [3.827, 4.544, 21.755], [0.33, 0.548, 23.324], [0.34, 1.008, 18.094], [5.623, 8.965, 20.054], [8.962, 7.824, 16.149], [0.328, 4.546, 21.754], [5.579, 4.513, 23.709], [7.33, 4.546, 21.754], [2.05, 8.508, 20.036], [0.33, 2.023, 21.945], [9.082, 9.757, 23.689], [2.078, 6.954, 23.754], [9.172, 0.624, 19.959], [3.83, 7.268, 21.939], [0.328, 7.267, 21.937], [9.08, 8.383, 22.221], [0.342, 8.604, 18.163], [2.072, 0.486, 19.872], [2.081, 3.137, 22.24], [9.08, 1.696, 23.762], [7.329, 7.267, 21.938], [7.331, 2.022, 21.946], [9.924, 3.426, 15.512], [9.269, 3.368, 20.138], [0.236, 4.8, 19.568], [5.582, 1.697, 23.763], [2.08, 9.759, 23.689], [2.165, 5.859, 19.177], [9.06, 8.57, 20.086], [3.825, 9.793, 21.736], [7.092, 7.672, 12.34], [0.753, 8.911, 13.326], [0.492, 1.363, 15.635], [5.826, 6.762, 14.266], [8.436, 1.525, 16.647], [6.022, 8.189, 16.005], [5.386, 7.184, 17.396], [3.765, 8.182, 18.09], [4.007, 2.332, 14.588], [2.08, 4.278, 15.903], [4.536, 10.001, 13.792], [7.728, 3.079, 15.277], [7.71, 9.97, 15.926], [10.399, 5.965, 15.022], [4.71, 5.993, 16.203], [3.982, 0.718, 15.228], [7.514, 3.63, 18.152], [2.548, 1.101, 16.552], [3.758, 3.434, 17.907], [1.855, 7.472, 18.072], [7.558, 5.656, 14.932], [0.435, 4.672, 16.363]]}, "structure_after_r2SCAN": {"cell_angstrom": [10.5, 10.5, 29.0], "elements": "Si O O O O Si O Si O O O O O O O O Si O O O O Si Si O Si Si Si Si O O O O O O O O O Si O O O Si Si O O O Si O Si Si Si Si O O Si O O O O O O O Si Si O O Si Si O Si O O O O O O O Hf O O O O O O Hf Hf Hf Hf Hf Hf Hf O O Hf Hf Hf Hf Hf Hf Hf Hf Hf Hf O O O O O Hf O O O Hf O O Hf O O O O O O O O O O O O O Hf O O Hf O O O O O Hf O O O O O O O Sm Sm O O Ti O O O O Sm Sm O O Ti O O O Ti O Ti", "tags": "0000011001100101111111111000100010000001101111100111010010010100111111102211121211121211122221211111122122122111212211122212221222112222111221121111111111111111111111", "positions_angstrom": [[9.438, 1.567, 7.373], [3.667, 6.087, 7.532], [10.252, 8.343, 5.753], [7.912, 2.169, 7.526], [0.241, 3.894, 8.654], [1.605, 10.201, 12.491], [4.687, 4.79, 13.589], [0.986, 3.529, 7.281], [6.335, 0.138, 7.288], [5.916, 5.687, 11.723], [5.305, 0.34, 11.29], [3.45, 8.221, 9.056], [4.907, 9.695, 5.396], [1.688, 2.532, 10.324], [9.073, 8.654, 8.252], [0.961, 3.803, 12.478], [8.655, 8.401, 12.197], [7.624, 1.383, 11.109], [1.218, 5.292, 10.403], [1.988, 0.634, 13.758], [2.956, 9.882, 11.662], [6.047, 7.132, 10.854], [9.836, 3.802, 12.349], [0.634, 3.423, 17.703], [10.271, 5.01, 9.687], [6.342, 1.71, 7.643], [2.511, 9.424, 8.466], [1.383, 8.343, 5.956], [0.54, 0.473, 11.447], [2.467, 2.821, 7.403], [5.47, 8.047, 7.336], [5.261, 2.635, 6.827], [9.019, 4.802, 13.305], [9.355, 0.16, 6.592], [1.267, 4.969, 6.607], [10.402, 2.577, 6.517], [9.43, 6.233, 8.993], [3.481, 10.419, 5.808], [10.253, 1.352, 8.767], [1.833, 10.482, 9.406], [5.163, 6.476, 9.592], [2.72, 5.62, 6.286], [4.904, 4.411, 12.002], [9.4, 4.216, 10.831], [5.894, 1.887, 9.207], [4.918, 8.159, 11.591], [1.878, 3.959, 11.12], [7.583, 8.795, 6.007], [6.082, 9.27, 6.472], [6.059, 1.672, 10.787], [4.485, 9.675, 12.062], [8.788, 7.653, 9.448], [2.229, 6.995, 5.522], [8.639, 9.966, 12.672], [9.071, 9.065, 6.663], [2.196, 9.582, 5.237], [9.373, 2.268, 12.801], [1.453, 8.596, 7.562], [3.56, 4.339, 5.62], [7.23, 7.57, 9.784], [3.37, 10.364, 7.448], [9.463, 8.216, 10.816], [4.518, 7.212, 8.345], [3.714, 2.834, 6.306], [7.296, 1.276, 13.829], [9.354, 7.491, 13.342], [8.243, 1.064, 12.557], [9.0, 6.209, 14.369], [3.424, 4.323, 11.357], [0.883, 1.136, 9.972], [5.645, 3.017, 11.63], [3.457, 1.497, 5.376], [0.487, 9.73, 21.362], [3.991, 1.956, 21.57], [2.072, 7.557, 15.962], [10.072, 9.883, 15.199], [5.891, 3.344, 16.04], [7.49, 0.484, 22.951], [5.706, 3.376, 19.627], [7.486, 9.73, 21.364], [4.3, 0.961, 18.528], [9.165, 5.817, 19.31], [2.233, 3.305, 19.757], [5.738, 6.891, 23.382], [7.3, 4.925, 19.147], [3.989, 0.483, 22.95], [9.11, 2.005, 18.202], [7.608, 9.839, 19.307], [0.459, 8.155, 14.863], [2.238, 8.322, 21.847], [9.239, 3.075, 21.866], [9.237, 4.449, 23.336], [2.24, 1.634, 23.386], [9.148, 7.338, 17.81], [5.739, 8.321, 21.846], [0.441, 9.91, 19.24], [2.324, 1.883, 18.153], [4.156, 4.017, 15.39], [3.887, 9.635, 19.259], [3.936, 4.575, 19.282], [5.723, 2.169, 17.673], [7.488, 5.741, 22.961], [3.988, 5.741, 22.961], [5.477, 0.69, 16.125], [9.238, 6.89, 23.382], [5.737, 9.695, 23.314], [7.302, 6.494, 17.72], [2.236, 4.449, 23.335], [5.74, 3.073, 21.867], [5.37, 5.888, 18.956], [8.126, 9.147, 17.542], [7.174, 1.108, 18.528], [0.488, 5.74, 22.96], [0.336, 6.007, 17.47], [3.986, 4.481, 21.382], [0.489, 0.484, 22.95], [0.436, 0.943, 17.753], [5.774, 8.915, 19.662], [9.082, 7.426, 15.708], [0.487, 4.482, 21.38], [5.738, 4.449, 23.335], [7.489, 4.483, 21.38], [2.158, 8.464, 19.656], [0.489, 1.959, 21.571], [9.241, 9.694, 23.315], [2.237, 6.89, 23.38], [9.29, 0.544, 19.619], [3.989, 7.204, 21.565], [0.487, 7.204, 21.563], [9.239, 8.32, 21.847], [0.486, 8.54, 17.718], [2.171, 0.433, 19.521], [2.24, 3.073, 21.867], [9.239, 1.633, 23.388], [7.488, 7.204, 21.564], [7.49, 1.959, 21.572], [10.017, 3.49, 15.366], [9.417, 3.306, 19.757], [0.429, 4.719, 19.233], [5.741, 1.633, 23.389], [2.24, 9.696, 23.315], [2.355, 5.812, 18.868], [9.233, 8.484, 19.716], [3.984, 9.729, 21.362], [7.161, 7.769, 12.228], [1.085, 8.792, 13.091], [0.543, 1.359, 15.348], [5.645, 6.957, 14.003], [8.624, 1.497, 16.247], [6.082, 8.188, 15.881], [5.496, 7.107, 17.204], [3.897, 8.137, 17.815], [4.17, 2.272, 14.31], [2.178, 4.014, 15.479], [4.669, 9.741, 13.688], [7.81, 3.262, 14.939], [7.716, 9.998, 15.5], [10.649, 5.966, 14.743], [4.718, 5.956, 16.042], [4.027, 0.678, 14.964], [7.699, 3.576, 17.772], [2.676, 1.055, 16.299], [3.847, 3.393, 17.591], [2.031, 7.413, 17.769], [7.453, 5.793, 14.726], [0.643, 4.669, 16.036]]}, "notes_on_the_results": {"known_limit": "Where our DFT code holds a lanthanide's 4f shell in the core, it uses pslibrary's PAW files with an added f projector. That projector was set by agreement with VASP, so a repeat in VASP isn't wholly independent. "}, "run_times": ["melt and quench of 2 cells with the learned potential PET-MAD, 64 runs (166 atoms): 2,433 to 7,972 s each on 4 vCPUs (AMD EPYC, Intel Xeon).", "r²SCAN relaxation in our DFT code, 128 runs (166 atoms): 126 to 1,040 s each on 16 vCPUs (AMD EPYC, Intel Xeon).", "HSE06 single point in our DFT code, 4 runs (166 atoms): 474 to 921 s each on 16 vCPUs (AMD EPYC)."]}